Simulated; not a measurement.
{"formula": "LaCoZr2N4", "space_group": "Cmcm", "property": "relaxed structure and formation energy", "method": {"name": "r²SCAN", "program": "dft", "known_error": "On magnetic metals in our tests, it missed measured formation enthalpies by 0.08 eV per atom and volumes by 2% on average. Its competing phases and elements may have used any of our builds. Put on one zero, their energies agreed within 0.13 meV per atom in nine of ten, but about one magnetic run in fifty ended in another state."}, "notes": ["A learned potential took the relaxation's first steps, and DFT finished it. No distortion of lower symmetry was looked for, except any that an order of spins or orbitals brings, so the crystal may be unstable against one.", "The hull is built from a list of measured and predicted phases of these elements, in the same method. Most of those were relaxed by a learned potential and then loosely by DFT, which in a few left the potential's cell as it was.", "In our tests the cohesive energies of 22 transition metals missed by 0.4 eV per atom on average, and a compound carries its elements' errors in proportion.", "The states at the Fermi level are averaged over about 0.1 eV.", "A label such as N1 counts that element's sites, in the structure's order.", "Our list of phases has no other structure of this formula, so none was compared.", "r²SCAN can give a metal moments that are too large, or that the real one lacks, and can choose the wrong order."], "caution": "Some of these results are doubtful; see the notes after them.", "values": {"formation_energy_eV_per_atom": -1.496, "energy_above_hull_meV_per_atom": 0, "cohesive_energy_eV_per_atom": 6.4, "band_gap_eV": 0.0, "states_at_fermi_level_per_eV_per_atom": 0.17, "unenhanced_sommerfeld_coefficient_mJ_per_K2_per_mol_of_atoms": 0.4, "density_g_per_cm3": 7.07, "volume_Å3_per_atom": 12.81, "magnetic_order": "antiferromagnetic", "kind_of_order_is_decided_in_this_method": true, "net_moment_μB_per_formula_unit": 0.0, "dimensions_of_bonding": 3, "is_polar": false, "nearest_neighbours_Å": {"Co–N": 1.93, "Zr–N": 2.14, "La–N": 2.47}, "neighbours": {"La": "8 N (2 at 2.47, 4 at 2.72 and 2 at 3.00 Å), 3 Co (1 at 2.91 and 2 at 3.12 Å), 2 La at 3.31 Å and 10 Zr (2 at 3.69, 4 at 3.77 and 4 at 3.78 Å)", "Co": "4 N (2 at 1.93 and 2 at 1.98 Å), 4 Zr at 2.77 Å and 3 La (1 at 2.91 and 2 at 3.12 Å) [CoN₄ tetrahedron, angles 107 to 114°]", "Zr": "6 N at 2.14 to 2.32 Å, 2 Co at 2.77 Å, 5 Zr (1 at 3.19, 2 at 3.30 and 2 at 3.31 Å) and 5 La (1 at 3.69, 2 at 3.77 and 2 at 3.78 Å) [ZrN₆ octahedron, angles 84 to 97°]", "N1": "4 Zr at 2.30 Å and 2 La at 3.00 Å", "N2": "2 Co at 1.98 Å (114° apart), 2 Zr at 2.32 Å and 2 La at 2.47 Å", "N3": "1 Co at 1.93 Å, 3 Zr (1 at 2.14 and 2 at 2.31 Å) and 2 La at 2.72 Å"}, "shortest_distances_of_other_pairs_Å": {"Co–Co": 3.31}, "lowest_mixture_of_other_formulas": [{"formula": "LaZr4N6", "space_group": "Cmcm", "share_of_atoms": 0.688, "formation_energy_eV_per_atom": -1.876, "structure_is_from": "Alexandria"}, {"formula": "La2CoN3", "space_group": "Immm", "share_of_atoms": 0.188, "formation_energy_eV_per_atom": -1.063, "structure_is_from": "OQMD"}, {"formula": "Co", "share_of_atoms": 0.094}, {"formula": "N2", "space_group": "Pa-3", "share_of_atoms": 0.031, "formation_energy_eV_per_atom": -0.016, "structure_is_from": "the Materials Project"}], "energy_above_that_mixture_meV_per_atom": -6}, "structure": {"cell": {"a": 3.31, "b": 11.122, "c": 11.135}, "sites": [["La", "4c", 0, 0.0996, 0.25], ["Co", "4c", 0, 0.8376, 0.25], ["Zr", "8f", 0, 0.3667, 0.0528], ["N", "4a", 0, 0, 0], ["N", "4c", 0, 0.4346, 0.25], ["N", "8f", 0, 0.2653, 0.6109]], "relaxed_in": "r²SCAN", "before_relaxation": {"source": "a calculated one from the Alexandria database", "space_group": "Cmcm", "cell": {"a": 3.295, "b": 11.191, "c": 11.171}, "sites": [["La", "4c", 0, 0.1026, 0.25], ["Co", "4c", 0, 0.8395, 0.25], ["Zr", "8f", 0, 0.367, 0.0528], ["N", "4a", 0, 0, 0], ["N", "4c", 0, 0.4334, 0.25], ["N", "8f", 0, 0.2664, 0.6135]]}}, "notes_on_the_results": {"notes": ["Through its 8 N, La shares faces with 2 La, edges with 3 Co and 10 Zr, and corners with 2 La, 2 Co and 4 Zr. Through its 4 N, Co shares edges with 3 La and 4 Zr, and corners with 2 La, 2 Co (Co–N–Co 114°) and 2 Zr. Through its 6 N, Zr shares edges with 5 La, 2 Co and 5 Zr, and corners with 2 La, 1 Co and 3 Zr (Zr–N–Zr 142 to 180°).", "The formation energy is relative to double hcp La, ferromagnetic fcc Co (lower in r²SCAN than its usual form), ω-Zr (lower in r²SCAN than its usual form) and N₂ molecules.", "The relaxed crystal is itself among the listed phases, one from Alexandria.", "A non-collinear magnetic order, of which none was calculated, is likely to be lower.", "In its magnetic order, a distortion shifts atoms by up to 0.02 Å, which is averaged out in the structure that is given. Before that averaging, half of Co has 4 N (2 at 1.92, 1 at 1.98 and 1 at 1.99 Å) and half has 4 N (2 at 1.93, 1 at 1.95 and 1 at 1.98 Å).", "It has no gap, as the valence and conduction bands overlap, by at least 0.44 eV.", "Its bands, in r²SCAN, touch or overlap only slightly, and that functional can close a real gap."]}, "run_times": {"relaxation_and_ground_state": ["The learned potential PET-OMat, first guess at the structure, which DFT may not use (16 atoms): 11 s on 4 vCPUs (AMD EPYC).", "r²SCAN single point, 2 runs (16 atoms): 17 s (240 k-points, light settings) and 18 s (48 k-points, spin-polarised) on 4 vCPUs (AMD EPYC).", "r²SCAN single point, 26 runs (spin-polarised): from 12 s (16 atoms, 240 k-points, light settings) to 3.7 min (64 atoms, 144 k-points) on 16 vCPUs, summing to 20 min.", "r²SCAN relaxation, 3 runs (spin-polarised): from 31 s (16 atoms, 192 k-points, 7 steps) to 2.1 min (64 atoms, 48 k-points, 5 steps) on 16 vCPUs (AMD EPYC), summing to 3.8 min.", "r²SCAN single point with band energies, 3 runs (64 atoms, 144 k-points, spin-polarised): from 2.7 min (bands at 15 k-points) to 6.0 min (bands at 113 k-points) on 16 vCPUs (AMD EPYC), summing to 12 min.", "Together these used 9.8 vCPU-hours."]}}